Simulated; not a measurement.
{"formula": "Ti2Ni4Ga3", "space_group": "C2/m", "property": "orbital make-up of the electronic states", "method": {"name": "r²SCAN, with Löwdin's projections of the states", "program": "our DFT code", "known_error": "In our tests on 61 crystals, our DFT code and VASP agreed within 0.05 eV on a centre and 1 point on a share nine times in ten, but another choice of orbitals often changes a share by 10 to 60% of itself, and typically moves a centre by 0.1 eV, or by 0.3 for an early metal's d and 0.7 for a metal's p."}, "notes": ["Our DFT code projects the states on free atoms' orbitals, made orthogonal by Löwdin's method, and our own script averages over energy, so counts and shares are approximate.", "A shell's centre is the mean energy of the middle 80% of its filled states, over all its element's atoms, and its marks are the means around their 10% and 90% points. Its count includes its share of the bonds, so a formally empty shell has one too.", "Energies are from the Fermi level, and states are counted down to −12 eV, or −17 for Ti 3d, Ga 4s and Ga 4p. A shell may have gaps between its marks, so its centre is a mean and needn't be a level. Weight in a distant band can pull a mark far out, and the centre too.", "Densities of states are of both spins, and are converged to about 5%, except beside narrow peaks and in dips. Those at the Fermi level are averaged over about 0.1 eV, so beside a steep edge they take in its tail.", "The rest of the states lies in shells that aren't named, such as most elements' outer s, or in no orbital, as between the atoms. Most metals' empty p shells aren't projected on, so their neighbours' counts and shares take in part of that weight."], "structure": {"cell": {"a": 7.275, "b": 4.185, "c": 7.791, "beta": 98.76}, "sites": [["Ti", "4i", 0.3683, 0, 0.2238], ["Ni", "4i", 0.0477, 0, 0.3299], ["Ni", "4i", 0.3121, 0, 0.9099], ["Ga", "2a", 0, 0, 0], ["Ga", "4i", 0.2713, 0, 0.5961]], "relaxed_in": "r²SCAN", "starting_structure": "a calculated one from the Alexandria database"}, "values": {"filled_shells": {"Ti 3d": {"electrons_per_atom": 2.9, "centre_eV": -2.37, "lower_mark_eV": -5.2, "upper_mark_eV": -0.3}, "Ni 3d": {"electrons_per_atom": 8.9, "centre_eV": -2.3, "lower_mark_eV": -3.6, "upper_mark_eV": -1.0}, "Ga 4s": {"electrons_per_atom": 1.2, "centre_eV": -7.62, "lower_mark_eV": -9.9, "upper_mark_eV": -3.4}, "Ga 4p": {"electrons_per_atom": 2.6, "centre_eV": -3.74, "lower_mark_eV": -7.3, "upper_mark_eV": -0.9}}, "states_at_the_fermi_level_per_eV_per_atom": 0.6, "mean_states_per_eV_per_atom_in_ranges_from_the_fermi_level": {"−1.5 to 0 eV": 0.68, "−0.3 to 0 eV": 0.72, "0 to 0.3 eV": 0.51, "0 to 1.5 eV": 0.75}, "shares_at_the_fermi_level_percent": {"Ni 3d": 44, "Ti 3d": 36, "Ga 4p": 13, "Ga 4s": 1, "the rest": 6}, "states_at_the_fermi_level_per_eV_per_atom_of_its_element": {"Ti 3d": 0.97, "Ni 3d": 0.59, "Ga 4s": 0.019, "Ga 4p": 0.24}}, "ground_state": {"method": "r²SCAN", "program": "our DFT code", "energy_above_hull_meV_per_atom": 72, "magnetic_order": "none"}, "notes_on_the_results": {"notes": ["Within 1.5 eV of the Fermi level the density of states, per eV and atom and averaged over about 0.1 eV, is highest (1.73) at +1.30 eV. Within 1.5 eV of the Fermi level it is lowest (0.23) at −0.90 eV."]}, "run_times": {"this_property": ["Our DFT code, r²SCAN single point with density of states (9 atoms, 500 k-points, 2,916-point k-mesh for the density of states): 65 s on 16 vCPUs (Intel Xeon)."]}}